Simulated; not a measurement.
{"formula": "SrTcO4F", "space_group": "C2/m", "property": "relaxed structure and formation energy", "method": {"name": "r²SCAN", "program": "dft", "known_error": "On oxides and halides in our tests, it missed measured formation enthalpies by 0.07 eV per atom and volumes by 1% on average. Its competing phases and elements may have used any of our builds. Put on one zero, their energies agreed within 0.13 meV per atom in nine of ten, but about one magnetic run in fifty ended in another state."}, "notes": ["A learned potential took the relaxation's first steps, and DFT finished it. No distortion of lower symmetry was looked for, except any that an order of spins or orbitals brings, so the crystal may be unstable against one.", "The hull is built from a list of measured and predicted phases of these elements, in the same method. Most of those were relaxed by a learned potential and then loosely by DFT, which in a few left the potential's cell as it was.", "In our tests the cohesive energies of 22 transition metals missed by 0.4 eV per atom on average, and a compound carries its elements' errors in proportion.", "The density takes Tc's mass number as 98.", "A label such as O1 counts that element's sites, in the structure's order.", "The formation energy is relative to fcc Sr (ferromagnetic in r²SCAN, unlike the real metal; the moments lower that metal by about 8 meV per Sr atom), hcp Tc, O₂ molecules and F₂ molecules.", "Our list of phases has no other structure of this formula, so none was compared.", "Technetium has no stable isotope, so this crystal is radioactive.", "The gap in r²SCAN is typically 20 to 30% too narrow, by our tests."], "values": {"formation_energy_eV_per_atom": -2.374, "energy_above_hull_meV_per_atom": 80, "cohesive_energy_eV_per_atom": 5.27, "band_gap_eV": 3.36, "gap_is_direct": false, "least_direct_gap_eV": 3.41, "density_g_per_cm3": 3.34, "volume_Å3_per_atom": 19.08, "magnetic_order": "none", "dimensions_of_bonding": 3, "is_polar": false, "nearest_neighbours_Å": {"Tc–O": 1.7, "Sr–F": 2.32}, "neighbours": {"Sr": "2 F at 2.32 Å (75° apart) and 6 O at 2.58 to 2.92 Å", "Tc": "4 O (1 at 1.70, 1 at 1.71 and 2 at 1.72 Å) [TcO₄ tetrahedron]", "O1": "1 Tc at 1.70 Å and 1 Sr at 2.62 Å", "O2": "1 Tc at 1.71 Å and 1 Sr at 2.63 Å", "O3": "1 Tc at 1.72 Å and 2 Sr at 2.58 and 2.92 Å", "F": "2 Sr at 2.32 Å (105° apart)"}, "shortest_distances_of_other_pairs_Å": {"Sr–Tc": 3.58, "Sr–Sr": 3.68}, "lowest_mixture_of_other_formulas": [{"formula": "SrTc2O8", "space_group": "R-3", "share_of_atoms": 0.786, "formation_energy_eV_per_atom": -1.967, "structure_is_from": "Alexandria"}, {"formula": "SrF2", "space_group": "Fm-3m", "share_of_atoms": 0.214, "formation_energy_eV_per_atom": -4.24, "structure_is_from": "the Materials Project"}], "energy_above_that_mixture_meV_per_atom": 80}, "structure": {"cell": {"a": 9.584, "b": 7.924, "c": 7.254, "beta": 104.13}, "sites": [["Sr", "4i", 0.1909, 0, 0.1281], ["Tc", "4i", 0.3503, 0, 0.7305], ["O", "4i", 0.2522, 0, 0.5008], ["O", "4i", 0.4711, 0, 0.2663], ["O", "8j", 0.1849, 0.3249, 0.1482], ["F", "4i", 0.0395, 0, 0.825]], "relaxed_in": "r²SCAN", "before_relaxation": {"source": "a calculated one from the Alexandria database", "space_group": "C2/m", "cell": {"a": 10.009, "b": 8.004, "c": 7.445, "beta": 106.29}, "sites": [["Sr", "4i", 0.1902, 0, 0.1213], ["Tc", "4i", 0.3523, 0, 0.7309], ["O", "4i", 0.27, 0, 0.4931], ["O", "4i", 0.469, 0, 0.2342], ["O", "8j", 0.1938, 0.3238, 0.1612], ["F", "4i", 0.0281, 0, 0.8269]]}}, "notes_on_the_results": {"notes": ["Through its 6 O and 2 F, Sr shares edges with 3 Sr and 1 Tc, and corners with 4 Tc. Through its 4 O, Tc shares an edge with 1 Sr, and corners with 4 Sr.", "No moments survive from a start with parallel spins.", "The band gap is indirect, from the zone-boundary point k = (0.5, 0.5, 0) to the zone-boundary point k = (0, 0, 0.5). The least direct gap lies at the zone-boundary point k = (0, 0, 0.5). Here k is in the reciprocal axes of the conventional cell."]}, "run_times": {"relaxation_and_ground_state": ["The learned potential PET-MAD, first guess at the structure, which DFT may not use (14 atoms): 13 s on 4 vCPUs (AMD EPYC).", "r²SCAN single point, 2 runs (14 atoms): 10 s (45 k-points, spin-polarised) and 15 s (144 k-points) on 4 vCPUs (AMD EPYC).", "r²SCAN relaxation (14 atoms, 45 k-points, 9 steps): 9 s on 16 vCPUs (Intel Xeon).", "r²SCAN single point with band energies (14 atoms, 45 k-points, bands at 77 k-points): 14 s on 16 vCPUs (Intel Xeon).", "r²SCAN single point with band energies, 2 runs (14 atoms, 45 k-points): 8 s (bands at 38 k-points) and 8 s (bands at 30 k-points) on 4 vCPUs (AMD EPYC).", "Together these used 9.7 vCPU-minutes."]}}